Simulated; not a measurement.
{"formula": "Fe3Co4Zn", "space_group": "P4/mmm", "property": "orbital make-up of the electronic states", "method": {"name": "r²SCAN, with Löwdin's projections of the states", "program": "our DFT code", "known_error": "In our tests on 61 crystals, our DFT code and VASP agreed within 0.05 eV on a centre and 1 point on a share nine times in ten, but another choice of orbitals often changes a share by 10 to 60% of itself, and typically moves a centre by 0.1 eV, or by 0.3 for an early metal's d and 0.7 for a metal's p."}, "notes": ["Our DFT code projects the states on free atoms' orbitals, made orthogonal by Löwdin's method, and our own script averages over energy, so counts and shares are approximate.", "A shell's centre is the mean energy of the middle 80% of its filled states, over all its element's atoms, and its marks are the means around their 10% and 90% points. Its count includes its share of the bonds, so a formally empty shell has one too.", "In our tests against measurement (in arXiv:1505.05245 and arXiv:2007.11150), r²SCAN put the d states of Zn and Cd 1.6 to 3.2 eV too high.", "Energies are from the Fermi level, and states are counted down to −12 eV, or −17 for Zn 3d. A shell may have gaps between its marks, so its centre is a mean and needn't be a level. Weight in a distant band can pull a mark far out, and the centre too.", "Densities of states are of both spins, and are converged to about 5%, except beside narrow peaks and in dips. Those at the Fermi level are averaged over about 0.1 eV, so beside a steep edge they take in its tail.", "The rest of the states lies in shells that aren't named, such as most elements' outer s, or in no orbital, as between the atoms. Most metals' empty p shells aren't projected on, so their neighbours' counts and shares take in part of that weight.", "The remaining notes are on the crystal's structure and ground state.", "r²SCAN puts the magnetic metals Cr, Fe and Co too low in energy beside many of their compounds, so one that has been made can seem unstable, most of all where that element is among its competing phases.", "r²SCAN can give a metal moments that are too large, or that the real one lacks, and can choose the wrong order."], "values": {"filled_shells": {"Fe 3d": {"electrons_per_atom": 6.7, "centre_eV": -3.02, "lower_mark_eV": -5.0, "upper_mark_eV": -1.3}, "Co 3d": {"electrons_per_atom": 7.9, "centre_eV": -2.28, "lower_mark_eV": -4.4, "upper_mark_eV": -0.8}, "Zn 3d": {"electrons_per_atom": 9.9, "centre_eV": -7.25, "lower_mark_eV": -7.4, "upper_mark_eV": -6.5}}, "states_at_the_fermi_level_per_eV_per_atom": 0.61, "mean_states_per_eV_per_atom_in_ranges_from_the_fermi_level": {"−1.5 to 0 eV": 1.05, "−0.3 to 0 eV": 0.69, "0 to 0.3 eV": 0.27, "0 to 1.5 eV": 0.55}, "shares_at_the_fermi_level_percent": {"Co 3d": 76, "Fe 3d": 6, "Zn 3d": 1, "the rest": 16}, "states_at_the_fermi_level_per_eV_per_atom_of_its_element": {"Fe 3d": 0.1, "Co 3d": 0.92, "Zn 3d": 0.055}}, "structure": {"cell": {"a": 4, "c": 5.669}, "sites": [["Fe", "1a", 0, 0, 0], ["Fe", "1b", 0, 0, 0.5], ["Fe", "1c", 0.5, 0.5, 0], ["Co", "4i", 0, 0.5, 0.2423], ["Zn", "1d", 0.5, 0.5, 0.5]], "relaxed_in": "r²SCAN", "starting_structure": "a calculated one from the Alexandria database"}, "ground_state": {"method": "r²SCAN", "program": "our DFT code", "energy_above_hull_meV_per_atom": 29, "magnetic_order": "ferromagnetic"}, "notes_on_the_results": {"notes": ["Within 1.5 eV of the Fermi level the density of states, per eV and atom and averaged over about 0.1 eV, is highest (1.93) at the lower end of that range. Within 1.5 eV of the Fermi level it is lowest (0.16) at +0.25 eV.", "The remaining notes are on the crystal's structure and ground state.", "Another structure of this formula, one from our own calculations in space group R-3m, lies 8 meV per atom below the crystal."]}, "run_times": {"this_property": ["Our DFT code, r²SCAN single point with density of states (8 atoms, 486 k-points, 3,468-point k-mesh for the density of states, spin-polarised): 33 s on 16 vCPUs (AMD EPYC)."]}}